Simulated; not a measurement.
{"series": "The residual resistivity of amorphous Mo–Al", "what_changes": "the share of Al", "about": "These values are gathered from the members' own records, and the series may have further members that aren't given here. A pair of members is compared in the methods that have both. The methods disagree on it if two put it in opposite orders, each by more than any stated margin, and it's otherwise too close to tell if one is within that margin. Signs are counted likewise. A percentage is null where the mean size is within the margin. Agreement between methods doesn't show that they're right.", "quantities": [{"quantity": "the residual resistivity, in µΩ·cm", "methods_and_checks": ["The Kubo–Greenwood formula on plane-wave DFT in VASP, with our own extrapolation from an added scattering rate η to none, in three glasses of about 140 atoms that a learned potential quenched, with their atoms at rest after relaxations by a learned potential and then PBEsol. The cells' scatter leaves a value unsure by several per cent or more, in all the methods alike, so close members' order is unsure. We haven't tested the size of the glass's cell, or the speed of its quench. This method missed its lab check on glasses. r²SCAN (or PBEsol, for one with moments) was off by a factor of 1.5 on average, where our limit for passing is 1.35, against the measured resistivities of 14 amorphous alloys of transition metals with Si, Al or N. It was too low for 12 of them, and sevenfold too low for the richest in Si. It also put two of Ti with Si in the wrong order, among three pairs that differ only in composition. All were of two elements, only one had N, and none had Cu, Ru, Rh, Ir, B, C, O or two transition metals."], "members": [{"member": "20.0 at.% Al", "note": "A glass began to crystallise in its first quench, and was cooled again faster. A glass has some crystalline order, by its bonds' orientations or its Bragg peaks. A relaxation stopped early, with forces of up to 0.21 eV/Å and pressures of up to 0.3 GPa.", "r²SCAN": 130.0, "PBEsol": 123.0, "LDA": 121.0}, {"member": "25.0 at.% Al", "note": "A glass began to crystallise in its first quench, and was cooled again faster.", "r²SCAN": 138.0, "PBEsol": 131.0, "LDA": 129.0}, {"member": "35.0 at.% Al", "r²SCAN": 161.0, "PBEsol": 153.0, "LDA": 152.0}, {"member": "50.0 at.% Al", "note": "A glass began to crystallise in its first quench, and was cooled again faster.", "r²SCAN": 191.0, "PBEsol": 181.0, "LDA": 180.0}, {"member": "65.0 at.% Al", "r²SCAN": 258.0, "PBEsol": 242.0, "LDA": 240.0}, {"member": "72.7 at.% Al", "r²SCAN": 292.0, "PBEsol": 274.0, "LDA": 272.0}, {"member": "83.3 at.% Al", "r²SCAN": 222.0, "PBEsol": 208.0, "LDA": 207.0}], "agreement": {"margin": 10.0, "all methods": {"on_each_member's_sign": {"agree": 7, "disagree": 0}, "on_each_pair's_order": {"agree": 20, "disagree": 0, "too_close_to_tell": 1}}, "PBEsol against r²SCAN": {"on_each_member's_sign": {"agree": 7, "disagree": 0}, "on_each_pair's_order": {"agree": 20, "disagree": 0, "too_close_to_tell": 1}, "mean_difference": -11.4, "mean_absolute_difference_as_percent_of_the_mean_size": 5.7, "mean_absolute_difference_in_changes_between_members_as_percent_of_their_mean_size": 7.2}, "LDA against r²SCAN": {"on_each_member's_sign": {"agree": 7, "disagree": 0}, "on_each_pair's_order": {"agree": 20, "disagree": 0, "too_close_to_tell": 1}, "mean_difference": -13.0, "mean_absolute_difference_as_percent_of_the_mean_size": 6.5, "mean_absolute_difference_in_changes_between_members_as_percent_of_their_mean_size": 7.2}}}]}